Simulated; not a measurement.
{"formula": "WMoCr", "space_group": "P3m1", "property": "electric field gradients and quadrupole couplings", "method": {"name": "r²SCAN", "program": "dft", "known_error": "In our tests on 74 crystals, none a known magnet or with a U, 83 quadrupole couplings lay typically 10% from the measured ones, but small ones can be far off, and in four salts with nearly degenerate d orbitals Fe's Mössbauer splittings were mostly 1.6 to 3 times too large."}, "notes": ["The gradients are for atoms at rest. Vzz is the tensor's principal value of largest size. A coupling is the size of eQVzz/h, for the isotope's tabulated quadrupole moment Q (Stone, IAEA, INDC(NDS)-0833, 2021). A site's number counts its element's sites in the structure's order.", "Spin–orbit coupling is left out, which can move the gradients at and beside W. In our tests it moved some heavy elements' by next to nothing, and Bi's in Bi₂Se₃ by over half.", "We haven't compared a gradient at W1 and W2 with measurement, so the known error doesn't cover it.", "The gradients are those of the magnetic state, whose order, uneven filling of the orbitals or slight distortion can give a site a gradient or an asymmetry that the structure's symmetry forbids. Where it makes a site's atoms differ, the largest is given. An NQR line leaves out the hyperfine field of that order, which would split it.", "The remaining notes are on the crystal's structure and ground state.", "r²SCAN puts the magnetic metals Cr, Fe and Co too low in energy beside many of their compounds, so one that has been made can seem unstable, most of all where that element is among its competing phases."], "caution": "Some of these results are doubtful; see the notes after them.", "structure": {"cell": {"a": 4.33, "c": 5.32}, "sites": [["W", "1a", 0, 0, 0], ["W", "1b", "1/3", "2/3", 0.3237], ["Mo", "1a", 0, 0, 0.4996], ["Mo", "1c", "2/3", "1/3", 0.6719], ["Cr", "1b", "1/3", "2/3", 0.8355], ["Cr", "1c", "2/3", "1/3", 0.161]], "relaxed_in": "r²SCAN", "starting_structure": "a calculated one from the Alexandria database"}, "values": {"sites": {"W1": {"Vzz_1e21_V_per_m2": 0.8, "asymmetry": 0.0}, "W2": {"Vzz_1e21_V_per_m2": 0.5, "asymmetry": 0.0}, "Mo1": {"Vzz_1e21_V_per_m2": -0.83, "asymmetry": 0.0, "isotope": "95Mo", "quadrupole_coupling_size_MHz": 0.441, "highest_NQR_line_MHz": 0.132}, "Mo2": {"Vzz_1e21_V_per_m2": null}, "Cr1": {"Vzz_1e21_V_per_m2": -0.17, "asymmetry": 0.0, "Vzz_axis": "along c (towards a neighbouring W)", "isotope": "53Cr", "quadrupole_coupling_size_MHz": 0.631, "highest_NQR_line_MHz": 0.316}, "Cr2": {"Vzz_1e21_V_per_m2": 0.58, "asymmetry": 0.0, "Vzz_axis": "along c (towards a neighbouring Mo)", "isotope": "53Cr", "quadrupole_coupling_size_MHz": 2.1, "highest_NQR_line_MHz": 1.05}}}, "ground_state": {"method": "r²SCAN", "program": "dft", "energy_above_hull_meV_per_atom": 143, "magnetic_order": "ferromagnetic"}, "notes_on_the_results": {"notes": ["In 10²¹ V/m², Vzz comes out as −0.08 (asymmetry 0.00) at Mo2. That isn't given as a value, since it changes much with the k-points.", "At Cr1, a coarser mesh of k-points changes the gradient by 18%.", "At Cr2, a coarser mesh of k-points changes the gradient by 6%.", "By Löwdin's projections, Cr1's d orbitals hold 5.19 electrons, and dxy + dx²−y² − (dxz + dyz)/2 − dz² is −0.01, with z along the axis of Vzz; Cr2's d orbitals hold 5.20 electrons, and dxy + dx²−y² − (dxz + dyz)/2 − dz² is +0.02, with z along the axis of Vzz. These counts move charge from anions to cations, so they compare only between sites with like neighbours, and to about 0.03 electron. A positive imbalance makes Vzz more positive, but uneven p orbitals, which aren't counted, often outweigh it.", "At W1, W2 and Mo1, a coarser mesh of k-points may change the gradient by up to a quarter, or by 0.04 × 10²¹ V/m² where it is small.", "The remaining notes are on the crystal's structure and ground state.", "DFT often gives a metal weak moments that the real one lacks, so this one's may not be real."]}, "run_times": {"this_property": ["r²SCAN single point with electric field gradients, 2 runs (6 atoms, spin-polarised): 64 s (2,304 k-points) and 2.1 min (5,808 k-points) on 16 vCPUs (AMD EPYC).", "r²SCAN single point (6 atoms, 1,152 k-points, spin-polarised): 2.2 min on 4 vCPUs (AMD EPYC).", "Together these used 60 vCPU-minutes."]}}